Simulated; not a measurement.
{"property": "adsorption energy", "adsorbate": "HCl", "adsorbate_name": "hydrogen chloride", "adsorbate_formula": "HCl", "surface": "Pt(111), with a quarter layer of O in fcc hollows (2×2)", "series": ["Adsorption of the hydrides of Si, P, S and Cl on Pt(111), with a quarter layer of O in fcc hollows (2×2), changing the element", "Adsorption of the hydrogen halides on Pt(111), with a quarter layer of O in fcc hollows (2×2), changing the halogen", "Adsorption of HCl on metals with adsorbed O, changing the metal, with its usual cover of O"], "definition": "The energy of the slab with one adsorbate, less those of the relaxed clean slab and the free adsorbate, so that a negative one means binding. It has no zero-point, thermal or spin–orbit term.", "method": "Plane-wave PAW DFT, with a dipole correction and Gaussian smearing of 0.2 eV, extrapolated to none. r²SCAN+rVV10 relaxed the slabs at a cutoff of 570 eV with a shifted 2×2 mesh, and their energies are single points with a Γ-centred 3×3 mesh. rev-vdW-DF2, vdW-DF2 and RPBE each relaxed the lowest structure and its references again, with no search of its own (so a looser form may be lower in it) and with the slab scaled to its own lattice, at 510 eV (570 for vdW-DF2). The free adsorbate is in a box, at Γ with 0.01 eV of smearing. The DFT code's cutoffs are the middle of a smooth edge, and its single points have its search for lower electronic states. The slab's runs have no spin.", "slab": "The slab was cut from the bulk crystal, with 4 atomic layers. The lowest 2 are held at the bulk's places. Its cell has 64 Pt and 4 O, and one adsorbate on one side, which is 0.94 per nm².", "search": "The learned potential PET-MAD with D3 and another learned potential proposed poses from 208 starts and 24 further moves. DFT took a few steps in 12 trials, and went on to relax 5. The search was for the whole molecule, and didn't look for its reactions, whose products may lie much lower. Starts were put in contact, so a barrier may lie between the gas and a structure here.", "known_errors": "This sort of face wasn't checked against measurements. On others r²SCAN+rVV10 mostly bound small adsorbates too strongly, with mean errors of 23% for atoms, radicals and CO on bare metals, 31% for other molecules there and 41% on bare conducting compounds. Against the RPA on its own structures, on Cu, Ru, Mo and TiN, r²SCAN+rVV10 bound molecules more strongly by 0.42 eV on average (44%, in 38 cases), and atoms and radicals by 0.45 eV (12%, in 17). rev-vdW-DF2 did so by 21% and 13%. In 70 random cases, two searches that were at least as thorough as this one differed by over 0.05 eV in five (by up to 1.2 eV, or about 50%), and in a sixth only one of them found a minimum with the molecule whole. So a lower structure is missed in a few per cent or more. In 25 cases, 1.3 to 2 times the area moved the energy by 0.02 eV on average (1%), and 0.19 at most. On ten metallic faces two more held layers moved CO's and O's energies by 0.06 eV on average (2%), and by 0.13 at most.", "adsorption_energy_eV": {"r²SCAN+rVV10": -0.46, "rev-vdW-DF2": -0.36, "vdW-DF2": -0.28, "RPBE": -0.06}, "agreement": "The 4 functionals agree on the sign. They span 0.40 eV, or 87% of r²SCAN+rVV10's value.", "lower_product_from_another_start": {"about": "So in r²SCAN+rVV10 the whole adsorbate is at best metastable. The barrier to this wasn't calculated and may be high, and other products may lie lower.", "binding": "It is split into Cl (bonded to the surface's Pt) and H (bonded to the surface's O). Within the adsorbate 1 Cl–H bond opened. Within the slab 1 Pt–O bond opened.", "energy_from_the_same_zero_eV": {"r²SCAN+rVV10": -1.02, "rev-vdW-DF2": -0.88, "vdW-DF2": -0.63, "RPBE": -0.34}}, "in_r²SCAN+rVV10": {"geometry": {"about": "A bond here is a distance within 0.4 Å of the sum of two covalent radii, or 0.3 Å with H.", "binding": "Its Cl is bonded to 1 Pt of the surface. It donates 1 hydrogen bond.", "bonds_to_the_surface": {"adsorbate Cl to surface Pt": {"ang": [2.68], "bond_index_ICOBI": [0.13]}}, "hydrogen_bonds_ang": [{"adsorbate Cl–H···O": 2.08}], "height_of_its_lowest_Cl_over_the_outermost_O_ang": 1.46, "its_most_changed_bonds_free_and_adsorbed_ang": {"Cl–H": [[1.278, 1.299]]}, "largest_move_in_the_slab_but_for_H_ang": {"Pt": 0.06}, "shortest_distance_to_its_periodic_images_ang": 10.0}, "parts_of_the_energy_eV": {"straining_the_slab": 0.05, "straining_the_adsorbate": 0.01, "joining_the_two_in_those_shapes": -0.52}, "rVV10's_term_within_the_whole_eV": -0.21, "bader_charges_e": {"net_on_the_adsorbate's_atoms": 0.1, "at_its_closest_bonds_before_and_after": {"adsorbate Cl": [-0.29, -0.26], "surface Pt": [-0.06, 0.01]}}, "dipole_of_the_free_adsorbate_debye": 1.12, "work_function_clean_and_covered_eV": [5.89, 5.56], "d_band_centre_of_the_clean_site_from_the_fermi_level_eV": {"Pt": -2.42}, "vibrations": {"about": "Harmonic and unscaled. The slab is fixed but for atoms bonded to the adsorbate (unless 6.5 or more times as heavy as their partner), so some modes are partly the slab's. The zero-point change is with all of it fixed. The adsorbed list has only modes with over 12% of their kinetic energy on the adsorbate. Modes against the surface are rough, and those under 100 cm⁻¹ aren't listed.", "free_per_cm": [2974], "adsorbed_per_cm": [2714, 511, 295, 105], "change_of_zero_point_energy_on_adsorption_eV": 0.05}, "structure": {"about": "In Å, from the slab's nearest atom, with z along the outward normal.", "cell_ang": [[11.102, 0.0, 0.0], [-5.551, 9.615, 0.0], [0.0, 0.0, 25.0]], "adsorbate": ["Cl 2.51 -1.45 1.45", "H 1.39 -0.80 1.32"], "nearest_atoms_of_the_slab": ["O 0.00 0.00 0.00", "Pt 2.75 -1.59 -1.22", "Pt -0.05 -1.65 -1.18", "Pt 1.40 0.87 -1.18", "O 2.74 -4.79 -0.02", "O 5.52 0.02 -0.02", "Pt 1.30 -3.97 -1.17", "Pt 4.09 0.86 -1.18", "Pt 4.19 -3.96 -1.14", "Pt 5.53 -1.65 -1.14"]}}, "as_the_other_functionals_relaxed_it": {"rev-vdW-DF2": {"lattice_longer_by_percent": 0.7, "bond_from_its_Cl_to_Pt_ang": 2.74}, "vdW-DF2": {"lattice_longer_by_percent": 4.9, "binding": "No atom of it is within bonding distance of the surface. It donates 1 hydrogen bond.", "distance_from_its_Cl_to_Pt_ang": 3.32}, "RPBE": {"lattice_longer_by_percent": 1.7, "binding": "No atom of it is within bonding distance of the surface. It donates 1 hydrogen bond.", "distance_from_its_H_to_Pt_ang": 3.75}}, "orbital_levels_from_the_vacuum_eV": {"about": "An empty level within 1.2 eV of the vacuum is left out.", "r²SCAN+rVV10": {"free_adsorbate": {"highest_filled": -8.34}}}, "runs_below": "They are those on the slab with its adsorbate, and any that ran out of memory. The references' had like inputs, and are left out with their warnings. The first steps were stopped after six on purpose, which the DFT code can call a failure.", "run_times": ["relaxations with a learned potential, and not DFT (70 atoms): 21 s on one shared H100.", "search for poses with the learned potential PET-MAD-S 1.6.0 and D3 (70 atoms): 491 s on 16 vCPUs (AMD EPYC).", "r²SCAN+rVV10 first steps from several poses in the DFT code, 4 runs (70 atoms): 508 to 1,058 s each on 8 vCPUs (AMD EPYC).", "r²SCAN+rVV10 relaxation, 4 runs (70 atoms): 187 to 364 s each on 8 vCPUs (AMD EPYC).", "r²SCAN+rVV10 forces at displaced structures, for vibrations, in the DFT code (70 atoms): 1,632 s on 8 vCPUs (AMD EPYC).", "r²SCAN+rVV10 single point, 2 runs (70 atoms): 425 to 987 s each on 8 vCPUs (AMD EPYC).", "rev-vdW-DF2 relaxation, 2 runs (70 atoms): 122 to 130 s each on 8 vCPUs (AMD EPYC).", "rev-vdW-DF2 single point, 2 runs (70 atoms): 92 to 124 s each on 8 vCPUs (AMD EPYC).", "vdW-DF2 relaxation, 2 runs (70 atoms): 236 to 637 s each on 8 vCPUs (AMD EPYC).", "vdW-DF2 single point, 2 runs (70 atoms): 93 to 119 s each on 8 vCPUs (AMD EPYC).", "RPBE relaxation, 2 runs (70 atoms): 100 to 307 s each on 8 vCPUs (AMD EPYC).", "RPBE single point, 2 runs (70 atoms): 72 to 133 s each on 8 vCPUs (AMD EPYC)."]}